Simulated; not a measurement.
{"formula": "CsLa2AgS4", "space_group": "Cmcm", "property": "band gap", "method": {"name": "HSE06, without phonons or spin–orbit coupling, but for the values that name the coupling", "program": "dft", "known_error": "In our tests on 80 compounds of Cu or Ag, HSE06 missed the measured gap by 0.35 eV on average, and was usually too narrow."}, "notes": ["HSE06's band edges were sought on its k-mesh, at points where the ground state's bands lie at or near their edges, and where its own levels pointed to a narrower gap. So a place that symmetry doesn't fix is usually taken from those bands, and is only rough.", "Coordinates of k are in the reciprocal axes of the conventional cell."], "values": {"band_gap_eV": 2.36, "gap_type": "indirect, but nearly direct", "valence_top_at": "near k = (0, 1, 0.33)", "conduction_bottom_at": "zone-boundary point k = (0, 1, 0)", "least_direct_gap_eV": 2.38, "least_direct_gap_at": "zone-boundary point k = (0, 1, 0)", "band_gap_with_spin_orbit_eV": 2.35}, "structure": {"cell": {"a": 4.27, "b": 14.439, "c": 14.581}, "sites": [["Cs", "4c", 0, 0.1108, 0.25], ["Ag", "4c", 0, 0.8351, 0.25], ["La", "8f", 0, 0.3674, 0.0621], ["S", "4a", 0, 0, 0], ["S", "4c", 0, 0.4293, 0.25], ["S", "8f", 0, 0.2589, 0.6032]], "relaxed_in": "r²SCAN+rVV10", "starting_structure": "a calculated one from the Alexandria database"}, "ground_state": {"method": "r²SCAN+rVV10", "program": "dft", "energy_above_hull_meV_per_atom": 0, "band_gap_eV": 1.8, "magnetic_order": "none"}, "notes_on_the_results": {"notes": ["At their nearest, the two edges' k-points lie 0.14 Å⁻¹ apart.", "The gap with spin–orbit coupling is HSE06's, less the 0.01 eV that the coupling takes from the gap in r²SCAN on this structure."]}, "run_times": {"this_property": ["HSE06 single point with band energies (16 atoms, 24 k-points, bands at 3 k-points): 31 s on 16 vCPUs (AMD EPYC).", "r²SCAN single point, 2 runs (16 atoms): 11 s (24 k-points) and 20 s (96 k-points) on 4 vCPUs (AMD EPYC).", "r²SCAN single point with band energies (16 atoms, 24 k-points, bands at 60 k-points): 16 s on 16 vCPUs (AMD EPYC).", "r²SCAN single point with band energies (16 atoms, 24 k-points, bands at 14 k-points): 20 s on 4 vCPUs (AMD EPYC).", "r²SCAN+SOC single point with band energies (16 atoms, 24 k-points, with a search for the band edges over many further k-points): 19 s on 16 vCPUs (AMD EPYC).", "Together these used 21 vCPU-minutes.", "Of these, the runs added for a study of the band edges with spin–orbit coupling (methods run: r²SCAN, r²SCAN+SOC) used 13 vCPU-minutes.", "A calculation may also rest on runs that weren't added for it."]}}